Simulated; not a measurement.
{"formula": "FePd9Sb2", "space_group": "P4/mmm", "property": "Mössbauer parameters", "of": {"nucleus": "121Sb"}, "method": {"name": "r²SCAN", "program": "dft", "known_error": "In our tests its isomer shifts missed 16 measured ones by 0.5 mm/s on average, and its quadrupole couplings missed 83 measured ones of various elements, three of them Sb's, by 10% in the median."}, "notes": ["The parameters are for atoms at rest. Velocities are for the γ ray of 37.13 keV. The coupling is eQVzz, for the ground level's tabulated quadrupole moment Q of −543 mb (Stone, IAEA, INDC(NDS)-0833, 2021).", "The hyperfine field rests on the calculated magnetic order, leaves out its orbital and dipolar parts, and isn't given as a value. At Sb in Pd₂MnSb it was 15% too large (Phys. Rev. C 13, OSTI 7362589).", "The isomer shift is against InSb, from the density at the nucleus by a straight line that is fitted to the measured shifts of 16 sites. In our tests that line put InSb itself at +0.47 mm/s, and not at zero. How well it ranks similar crystals hasn't been tested.", "Spin–orbit coupling is left out, which can move the gradients at and beside Sb. In our tests it moved some heavy elements' by next to nothing, and Bi's in Bi₂Se₃ by over half.", "The gradients are those of the magnetic state, whose order, uneven filling of the orbitals or slight distortion can give a site a gradient or an asymmetry that the structure's symmetry forbids.", "The remaining notes are on the crystal's structure and ground state.", "r²SCAN puts the magnetic metals Cr, Fe and Co too low in energy beside many of their compounds, so one that has been made can seem unstable, most of all where that element is among its competing phases.", "r²SCAN can give a metal moments that are too large, or that the real one lacks, and can choose the wrong order."], "caution": "Some of these results are doubtful; see the notes after them.", "values": {"sites": {"Sb": {"isomer_shift_mm_per_s": 0.61, "quadrupole_coupling_mm_per_s": -0.29, "Vzz_1e21_V_per_m2": 0.66, "asymmetry": 0, "Vzz_axis": "along c", "contact_hyperfine_field_T": null}}}, "structure": {"cell": {"a": 3.977, "c": 11.852}, "sites": [["Fe", "1a", 0, 0, 0], ["Pd", "1c", 0.5, 0.5, 0], ["Pd", "2e", 0, 0.5, 0.5], ["Pd", "2h", 0.5, 0.5, 0.3319], ["Pd", "4i", 0, 0.5, 0.1576], ["Sb", "2g", 0, 0, 0.324]], "relaxed_in": "r²SCAN", "starting_structure": "a calculated one from the Alexandria database"}, "ground_state": {"method": "r²SCAN", "program": "dft", "energy_above_hull_meV_per_atom": 38, "magnetic_order": "ferromagnetic"}, "notes_on_the_results": {"notes": ["At Sb, a coarser mesh of k-points changes the quadrupole coupling by 0.02 mm/s.", "At Sb the calculation gives a contact hyperfine field of +23.9 T, counted as positive along the crystal's net spin moment.", "By Löwdin's projections, Sb's valence shell holds 1.62 s and 3.14 p electrons, of which the p orbital along the axis of Vzz holds 1.05 electrons, and the two across it 1.04 each on average. These counts move charge from anions to cations, so they compare only between sites with like neighbours, and to about 0.03 electron. In our tests an imbalance of under 0.2 electron followed the gradient poorly. In a few test crystals an s electron was worth about −19 mm/s of shift, and a p electron +1."]}, "run_times": {"this_property": ["r²SCAN single point with electric field gradients, 2 runs (12 atoms, spin-polarised): 36 s (486 k-points) and 40 s (1,014 k-points) on 16 vCPUs.", "r²SCAN single point (12 atoms, 1,024 k-points, spin-polarised): 58 s on 16 vCPUs (AMD EPYC).", "Together these used 36 vCPU-minutes."]}}